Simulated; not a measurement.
{"formula": "Fe2Cu2Al3", "space_group": "Cmmm", "property": "Bader charges", "method": {"name": "r²SCAN, with Bader's analysis of the density", "program": "our DFT code", "known_error": "In our tests on over 100 crystals, our DFT code's and VASP's mean charges of an element differed by 0.01 e in the median, and by about 0.3 e at most, in perchlorates, where our DFT code's match a calculation with all the electrons."}, "notes": ["Sites are numbered by element in the order of the structure's list, and are given only where an element's atoms differ by 0.05 e or more.", "A Bader charge is not an oxidation state: in a salt it's usually smaller, and in an alloy it also counts how the atoms share the space.", "Our own script averages the atoms' charges, and gives any maximum of the density on a bond between two like atoms of a non-metal or metalloid to those atoms.", "Electrons between the atoms, as in an electride, count as an atom's unless the density has a maximum there.", "The remaining notes are on the crystal's structure and ground state.", "r²SCAN puts the magnetic metals Cr, Fe and Co too low in energy beside many of their compounds, so one that has been made can seem unstable, most of all where that element is among its competing phases.", "r²SCAN can give a metal moments that are too large, or that the real one lacks, and can choose the wrong order."], "caution": "The crystal's structure or ground state is in some doubt; see the notes after the results.", "structure": {"cell": {"a": 3.882, "b": 17.705, "c": 2.608}, "sites": [["Fe", "4i", 0, 0.0689, 0], ["Cu", "4i", 0, 0.2098, 0], ["Al", "2c", 0.5, 0, 0.5], ["Al", "4j", 0, 0.3474, 0.5]], "relaxed_in": "r²SCAN", "starting_structure": "a calculated one from the Alexandria database"}, "values": {"mean_charges_e": {"Fe": -0.63, "Cu": -1.01, "Al": 1.1}, "charges_of_unlike_sites_e": {"Al1": 0.94, "Al2": 1.17}, "mean_basin_volumes_Å3": {"Fe": 15.2, "Cu": 15.5, "Al": 9.4}}, "ground_state": {"method": "r²SCAN", "program": "our DFT code", "energy_above_hull_meV_per_atom": 46, "magnetic_order": "antiferromagnetic"}, "notes_on_the_results": {"notes": ["The remaining notes are on the crystal's structure and ground state.", "The crystal's relaxation moved far from the starting structure."]}, "run_times": {"this_property": ["Our DFT code, r²SCAN single point with Bader charges (14 atoms, 504 k-points, spin-polarised): 38 s on 16 vCPUs (AMD EPYC)."]}}